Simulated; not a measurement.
{"formula": "YbTcSi2O7", "space_group": "C2", "property": "refractive index and optical absorption", "method": {"name": "r²SCAN by independent particles, moved to HSE06's gap, without excitons, local fields, phonons or spin–orbit coupling", "program": "dft", "known_error": "We have no test on compounds of ytterbium, and in our tests on 54 other crystals with direct gaps over 1.2 eV, it missed the refractive index measured below the gap by 3% on average."}, "notes": ["Spin–orbit coupling, which is left out, splits a partly filled f shell, and may change the gap and this spectrum markedly.", "The onsets share the error of HSE06's gap. In our one test on a magnet of a 4d or 5d metal HSE06's gap was about 2 eV wider than the measured one, and in 44 magnetic insulators of 3d metals it missed by 0.7 eV on average.", "The remaining notes are on the crystal's structure and ground state.", "r²SCAN binds trivalent Yb too weakly, by about 0.6 eV for each Yb atom beyond its usual error, and divalent YbCl₂ by 0.4, in our tests against measurement. It also puts Yb's filled 4f levels too high, which narrows the gap of a compound of divalent Yb or closes it.", "Beside the open 4f shell of trivalent Ce, Eu or Yb, the gap in r²SCAN usually opens at the 4f levels, and was 4 to 8 times too narrow in our tests on five oxides.", "r²SCAN can choose the wrong magnetic order, or give one to a crystal that really has none."], "caution": "Some of these results are doubtful; see the notes after them.", "values": {"refractive_index_at_long_wavelengths": 2.38, "electronic_permittivity": 6.01, "refractive_index_at_589_nm": 1.64, "refractive_index_at_589_nm_by_polarisation": {"along b": 1.01, "nearly perpendicular to the ab plane": 1.94, "at 7° from a": 1.99}, "birefringence_at_long_wavelengths": 1.31, "birefringence_at_589_nm": 0.981, "abbe_number": null, "onset_of_direct_absorption_at_1_per_μm_eV": 1.06, "onset_above_band_gap_eV": 0.04, "onset_of_direct_absorption_at_10_per_μm_eV": 1.06, "direct_absorption_at_589_nm_per_μm": 0.56, "efficiency_of_an_ideal_solar_cell_0.5_μm_thick_by_direct_absorption_percent": 17.8}, "structure": {"cell": {"a": 6.719, "b": 8.471, "c": 4.653, "beta": 100.6}, "sites": [["Yb", "2a", 0, 0, 0], ["Tc", "2a", 0, 0.6196, 0], ["Si", "4c", 0.2149, 0.2888, 0.4165], ["O", "2b", 0, 0.2296, 0.5], ["O", "4c", 0.1252, 0.7979, 0.2768], ["O", "4c", 0.1993, 0.4525, 0.2356], ["O", "4c", 0.2325, 0.642, 0.785]], "relaxed_in": "r²SCAN", "starting_structure": "a calculated one from the Open Quantum Materials Database"}, "ground_state": {"method": "r²SCAN", "program": "dft", "energy_above_hull_meV_per_atom": 72, "magnetic_order": "antiferromagnetic", "kind_of_order_is_decided_in_this_method": false}, "notes_on_the_results": {"notes": ["The shift to HSE06's gap, of 0.76 eV, is probably set by d or f levels. It would then be false for the other transitions, and this spectrum far from the real one.", "Every transition is moved up by 0.76 eV, which makes the least direct gap 1.06 eV, as in HSE06. The band gap in HSE06 is 1.03 eV, and without phonons nothing is absorbed between the two.", "The transition across r²SCAN's least direct gap is weak: its Kane energy 2|p|²/m is 0.03 eV, as a mean over polarisations. No transition at that point up to 3.0 eV higher has a mean Kane energy of 1 eV. But absorption is strong just above that gap, so the transition across the least direct gap doesn't describe the edge.", "The polarisations' onsets lie close together: their spread, from where one reaches 1 per μm to where all do, is 0.02 eV.", "Up to 8 eV, the mean ε₂, smoothed by 0.1 eV, has 5 peaks, of which the lowest in energy and the most prominent are 14 at 1.1 eV, 0.88 at 1.6 eV, 1.6 at 5.6 eV and 3.3 at 7.2 eV.", "Light of 589 nm lies above the direct gap, so the index there is the real part of a complex one, which we haven't tested and which can change fast with the wavelength. The mean index rises by 0.4781 from 656 to 486 nm, for an Abbe number of 1.4, which doesn't count, since the crystal absorbs at or near those wavelengths.", "The mean indices, the absorption, its onsets and the efficiency are from n and k averaged over the three principal polarisations, whose permittivities are the eigenvalues of the complex tensor. The electronic permittivity is the mean of those eigenvalues in the static limit, and so needn't be the mean index squared. At 589 nm the three polarisations have indices of 1.01, 1.94 and 1.99, and coefficients 4πk/λ of 1.0, 0.22 and 0.44 per μm. Where the polarisations differ much, a real film or powder can be far from their mean, depending on its grains' size and orientation.", "Sunlight (AM1.5G) offers 46.8 mA/cm² above the band gap of 1.03 eV, of which a film 500 nm thick on a mirror, with no reflection at its front, absorbs 26.8. With only the radiative loss of a perfect absorber with that gap, a film's efficiency would be 17.8%. That is as uncertain as the absorption near the edge.", "At photon energies where a polarisation has a negative ε₁ and an ε₂ under 0.05, it reflects light and hardly absorbs it, so its k counts as zero in the absorption, the onsets and the efficiency. That holds for a uniform film, and for these smeared lines, which have no far tails. Lines with tails could absorb much of that light, and so could a film of very fine grains, unless all three ε₁ are negative. Counting that k would raise the efficiency from 17.8 to 25.9%. Part of the solar current comes from photon energies at which a polarisation has a negative ε₁, and a flat face would reflect over 90% of its light. Leaving those k out would lower the efficiency from 17.8 to 15.4%.", "The shift exceeds the gap that it corrects, so the strength of the absorption near the edge is uncertain. Where that absorption is strong, the index is uncertain too, even at long wavelengths. In a magnet one shift for all transitions is crude, and those within an ion's own shell, which colour many such crystals, are missing. r²SCAN misplaces the f levels of Yb, so the transitions from or to them are unreliable.", "HSE06 can hold up moments and open a false gap in a compound of a 4d or 5d metal that is really a metal, as many ruthenates and molybdates are."]}, "run_times": {"this_property": ["HSE06 single point with band energies (22 atoms, 3×3×3 k-mesh, bands at 5 k-points, spin-polarised): 18 min on 16 vCPUs (Intel Xeon).", "r²SCAN single point with independent-particle optics, 2 runs (22 atoms, 192 k-points, spin-polarised): 2.3 min (1 k-point for the optics, 46 empty bands) and 21 min (80 empty bands, k·p interpolation between the k-points) on 16 vCPUs (Intel Xeon).", "Together these used 11 vCPU-hours."]}}